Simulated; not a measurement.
{"formula": "Y6ScZn2", "space_group": "C2/m", "property": "magnetic ground state among collinear orders", "method": {"name": "r²SCAN", "program": "dft", "known_error": "On metals with no moment on V to Ni or in an f shell in our tests, it told rightly whether a magnet has a net moment or is an antiferromagnet in 4 of 7, gave moments to 7 of 18 that have no magnetic order, and made weak magnets' moments several times too large. Its competing phases and elements may have used any of our builds. Put on one zero, their energies agreed within 0.13 meV per atom in nine of ten, but about one magnetic run in fifty ended in another state."}, "notes": ["The moments are spins alone, and a site's is that within a sphere whose radius is about 0.4 of its atom's shortest bond.", "A label such as Y1 counts that element's sites, in the structure's order.", "The polarisation is averaged over about 0.1 eV."], "caution": "Some of these results are doubtful; see the notes after them.", "structure": {"cell": {"a": 12.284, "b": 3.611, "c": 11.996, "beta": 111.9}, "sites": [["Y", "4i", 0.0413, 0, 0.3141], ["Y", "4i", 0.3171, 0, 0.1206], ["Y", "4i", 0.3317, 0, 0.4077], ["Sc", "2a", 0, 0, 0], ["Zn", "4i", 0.3466, 0, 0.816]], "relaxed_in": "r²SCAN", "starting_structure": "a calculated one from the Alexandria database"}, "values": {"magnetic_order": "ferromagnetic", "kind_of_order_is_decided_in_this_method": true, "net_moment_μB_per_formula_unit": 0.76, "magnetisation_T": 0.036, "site_moments_μB": {"Y1": 0.15, "Y2": -0.06, "Y3": 0.06}, "spin_polarisation_at_fermi_level_percent": 16, "list_of_orders": [{"order": "parallel spins", "energy_meV_per_magnetic_atom": 0}, {"order": "no moments", "energy_meV_per_magnetic_atom": 10.3}]}, "ground_state": {"method": "r²SCAN", "program": "dft", "energy_above_hull_meV_per_atom": 67}, "notes_on_the_results": {"notes": ["By their coarse meshes of k-points, the list's energies can be several meV off.", "DFT often gives a metal weak moments that the real one lacks, so this one's may not be real.", "This is the lowest state found from nine collinear starts. The list's distances and energies, per magnetic atom, are from rougher runs with fewer k-points, on the structure relaxed from parallel spins. With the two compared states relaxed and with the full k-points, the best other state lies 10.3 meV per magnetic atom higher. The atoms that count as magnetic here are 1/3 of the Y."]}}